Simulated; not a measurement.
{"formula": "Zn2(BO3)Br", "space_group": "R-3c", "property": "refractive index and optical absorption", "method": {"name": "r²SCAN by independent particles, moved to HSE06's gap, without excitons, local fields, phonons or spin–orbit coupling", "program": "dft", "known_error": "In our tests on 54 crystals with direct gaps over 1.2 eV, it missed the refractive index measured below the gap by 3% on average, while Abbe numbers were about a quarter too high, and absorption near the edge was often only half the measured."}, "notes": ["Local fields, which are strong in a molecule or a molecular ion, would lower the index most along its bonds, and can halve the birefringence.", "The remaining notes are on the crystal's structure and ground state.", "The gap in r²SCAN is typically 20 to 30% too narrow, by our tests."], "caution": "Some of these results are doubtful; see the notes after them.", "values": {"refractive_index_at_long_wavelengths": 1.63, "electronic_permittivity": 2.64, "refractive_index_at_589_nm": 1.65, "refractive_index_at_589_nm_by_polarisation": {"across c": 1.61, "along c": 1.72}, "birefringence_at_long_wavelengths": 0.104, "birefringence_at_589_nm": 0.116, "abbe_number": 39, "onset_of_direct_absorption_at_1_per_μm_eV": 4.84, "onset_above_band_gap_eV": 0.07, "onset_of_direct_absorption_at_10_per_μm_eV": 5.83, "direct_absorption_at_589_nm_per_μm": 0, "efficiency_of_an_ideal_solar_cell_0.5_μm_thick_by_direct_absorption_percent": 0.0}, "structure": {"cell": {"a": 4.979, "c": 36.969}, "sites": [["Zn", "12c", 0, 0, 0.0654], ["B", "6a", 0, 0, 0.25], ["O", "18e", 0.2758, 0, 0.25], ["Br", "6b", 0, 0, 0]], "relaxed_in": "r²SCAN", "starting_structure": "a calculated one, made by putting other elements into a structure from the Materials Project or the Crystallography Open Database and relaxing it with the learned potential PET-OMat"}, "ground_state": {"method": "r²SCAN", "program": "dft", "energy_above_hull_meV_per_atom": 23, "magnetic_order": "none"}, "notes_on_the_results": {"notes": ["Every transition is moved up by 0.95 eV, which makes the least direct gap 4.77 eV, as in HSE06. That is also its band gap.", "The transition across r²SCAN's least direct gap, at Γ, is allowed: its Kane energy 2|p|²/m is 1.30 eV, as a mean over polarisations (2.0 across c and 0.00 along c). That is summed over the 2 transitions within about 0.03 eV of the lowest.", "Some polarisation reaches 1 per μm at 4.80 eV, and at 5.54 eV all of them do, a spread of 0.74 eV. By axis, it is first reached at 4.80 eV across c and 5.54 eV along c.", "Up to 12 eV, the mean ε₂, smoothed by 0.1 eV, has peaks of 2.2 at 7.0 eV, 2.8 at 9.7 eV and 2.8 at 11.8 eV.", "Spin–orbit coupling, which is left out, narrows the least direct gap by 0.16 eV, and may move the onsets by as much.", "The onsets share the error of HSE06's gap. In our tests on crystals other than halides to which it gave 4 to 6 eV, HSE06 missed 14 measured band gaps by 0.4 eV on average, nearly always too narrow, and 28 edges of absorption by as much, either way."]}, "run_times": {"this_property": ["HSE06 single point with band energies (14 atoms, 25 k-points, bands at 4 k-points): 18 s on 16 vCPUs (Intel Xeon).", "r²SCAN single point with independent-particle optics (14 atoms, 100 k-points, 104 bands, k·p interpolation between the k-points): 58 s on 4 vCPUs (Intel Xeon).", "r²SCAN single point with independent-particle optics (14 atoms, 100 k-points, 1 k-point for the optics, 28 empty bands): 22 s on 4 vCPUs (Intel Xeon).", "Together these used 10 vCPU-minutes."]}}